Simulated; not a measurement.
{"formula": "Zn5Ga3", "space_group": "I-4m2", "property": "orbital make-up of the electronic states", "method": {"name": "r²SCAN, with Löwdin's projections of the states", "program": "our DFT code", "known_error": "In our tests on 61 crystals, our DFT code and VASP agreed within 0.05 eV on a centre and 1 point on a share nine times in ten, but another choice of orbitals often changes a share by 10 to 60% of itself, and typically moves a centre by 0.1 eV, or by 0.3 for an early metal's d and 0.7 for a metal's p."}, "notes": ["Our DFT code projects the states on free atoms' orbitals, made orthogonal by Löwdin's method, and our own script averages over energy, so counts and shares are approximate.", "A shell's centre is the mean energy of the middle 80% of its filled states, over all its element's atoms, and its marks are the means around their 10% and 90% points. Its count includes its share of the bonds, so a formally empty shell has one too.", "In our tests against measurement (in arXiv:1505.05245 and arXiv:2007.11150), r²SCAN put the d states of Zn and Cd 1.6 to 3.2 eV too high.", "Energies are from the Fermi level, and states are counted down to −17 eV. A shell may have gaps between its marks, so its centre is a mean and needn't be a level. Weight in a distant band can pull a mark far out, and the centre too.", "Densities of states are of both spins, and are converged to about 5%, except beside narrow peaks and in dips. Those at the Fermi level are averaged over about 0.1 eV, so beside a steep edge they take in its tail."], "caution": "Some of these results are doubtful; see the notes after them.", "structure": {"cell": {"a": 3.944, "c": 15.873}, "sites": [["Zn", "2a", 0, 0, 0], ["Zn", "4e", 0, 0, 0.2504], ["Zn", "4f", 0, 0.5, 0.1283], ["Ga", "2b", 0, 0, 0.5], ["Ga", "4f", 0, 0.5, 0.6288]], "relaxed_in": "r²SCAN", "starting_structure": "a calculated one from the Alexandria database"}, "values": {"filled_shells": {"Zn 3d": {"electrons_per_atom": 10.0, "centre_eV": -7.9, "lower_mark_eV": -8.4, "upper_mark_eV": -7.4}, "Ga 4s": {"electrons_per_atom": 1.5, "centre_eV": -6.3, "lower_mark_eV": -10.3, "upper_mark_eV": -1.5}, "Ga 4p": {"electrons_per_atom": 2.8, "centre_eV": -4.27, "lower_mark_eV": -8.9, "upper_mark_eV": -0.8}}, "states_at_the_fermi_level_per_eV_per_atom": 0.27, "mean_states_per_eV_per_atom_in_ranges_from_the_fermi_level": {"−1.5 to 0 eV": 0.29, "−0.3 to 0 eV": 0.27, "0 to 0.3 eV": 0.29, "0 to 1.5 eV": 0.3}, "shares_at_the_fermi_level_percent": {"Ga 4p": 44, "Ga 4s": 13, "Zn 3d": 2, "the rest": 41}, "states_at_the_fermi_level_per_eV_per_atom_of_its_element": {"Zn 3d": 0.01, "Ga 4s": 0.098, "Ga 4p": 0.32}}, "ground_state": {"method": "r²SCAN", "program": "our DFT code", "energy_above_hull_meV_per_atom": 83, "magnetic_order": "none"}, "notes_on_the_results": {"notes": ["Within 1.5 eV of the Fermi level the density of states, per eV and atom and averaged over about 0.1 eV, is highest (0.32) at +1.20 eV. Within 1.5 eV of the Fermi level it is lowest (0.27) at the Fermi level.", "The rest of the states lies in shells that aren't named, such as most elements' outer s, or in no orbital, as between the atoms. At the Fermi level it is so large that the named shells are a poor description. Most metals' empty p shells aren't projected on, so their neighbours' counts and shares take in part of that weight."]}, "run_times": {"this_property": ["Our DFT code, r²SCAN single point with density of states (8 atoms, 9×9×9 k-mesh, 17×17×17 k-mesh for the density of states): 51 s on 16 vCPUs (Intel Xeon)."]}}